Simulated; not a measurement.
{"formula": "Ca4InO5", "space_group": "I4/m", "property": "plasma frequency and Fermi velocity", "method": {"name": "r²SCAN", "program": "The DFT code and BoltzTraP2 26.3.1", "known_error": "In our tests on 28 metals, its plasma frequencies missed the measured ones by 13% in the median and were mostly too high, most of all in the magnets Fe and FeSn, at 1.7 and 2.6 times the measured."}, "notes": ["BoltzTraP2 interpolated the bands from 537 irreducible k-points. The sums over the Fermi surface are at 300 K, without spin–orbit coupling. The plasma frequency is Drude's, unscreened. All electrons are taken to have one mean free path λ, which isn't calculated. Correlations that make electrons heavier are left out."], "caution": "Some of these results are doubtful; see the notes after them.", "values": {"plasma_frequency_eV": 2.22, "rms_fermi_velocity_1e5_m_per_s": 5.53, "resistivity_times_mean_free_path_1e-16_ohm_m2": 55.5, "lowest_plasma_frequency_eV": 0.62, "highest_plasma_frequency_eV": 3.75, "resistivity_times_mean_free_path_along_best_axis_1e-16_ohm_m2": 19.4, "resistivity_times_mean_free_path_along_worst_axis_1e-16_ohm_m2": 797}, "structure": {"cell": {"a": 7.665, "c": 4.774}, "sites": [["Ca", "8h", 0.1988, 0.3969, 0], ["In", "2a", 0, 0, 0], ["O", "2b", 0, 0, 0.5], ["O", "8h", 0.1049, 0.6908, 0]], "relaxed_in": "r²SCAN", "starting_structure": "a calculated one from the Alexandria database"}, "ground_state": {"method": "r²SCAN", "program": "dft", "energy_above_hull_meV_per_atom": 124, "magnetic_order": "none"}, "notes_on_the_results": {"notes": ["The plasma frequency is 0.62 eV in the ab plane and 3.75 along c, with a root mean square of 2.22.", "The resistivity times λ is 797 × 10⁻¹⁶ Ω m² in the ab plane and 19.4 along c, with a harmonic mean of 55.5.", "Its free electrons move almost only along one direction. Such a metal often opens a gap by a Peierls distortion, which needs a larger cell or less symmetry than the relaxation allows."]}, "run_times": {"this_property": ["r²SCAN single point with band energies (10 atoms, 320 k-points, bands at 75 k-points): 13 s on 4 vCPUs (AMD EPYC).", "r²SCAN single point with band energies, 4 runs (10 atoms, 320 k-points): from 9 s (bands at 201 k-points) to 15 s (bands at 537 k-points) on 16 vCPUs (AMD EPYC), summing to 47 s.", "BoltzTraP2, band interpolation and Boltzmann transport, 3 runs (10 atoms, 1 band): from 2 s (75 irreducible k-points) to 3 s (537 irreducible k-points) on 4 vCPUs (Intel Xeon), summing to 7 s.", "Together these used 14 vCPU-minutes."]}}